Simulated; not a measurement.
{"formula": "ZrSe2", "space_group": "P-3m1", "property": "the electronic and static permittivities, Born charges and optical vibrations at Γ", "method": {"name": "the dielectric response, starting from the crystal as relaxed in BLYP", "program": "our DFT code", "run_in": "BLYP", "as_run": ["Our DFT code calculated the response to a field and the vibrations at Γ by perturbation theory in BLYP, for the relaxed crystal. The k-mesh may be coarse for the vibrations. It wasn't refined further, since a small error in their forces would change the static permittivity by under 4%."], "by_quantity": ["birefringence: BLYP, of the electrons alone, at long wavelengths; in size", "refractive index: BLYP, of the electrons alone, at long wavelengths"], "in_general": "Perturbation theory gives the electronic permittivity and, except in most magnets, the Born charges. Where it can't take the ground state's functional, another stands in. Harmonic vibrations give the ions' part. Against measurements, r²SCAN's electronic permittivity was typically 5% off (HSE06's 2%), at worst 31% high or 66% low, and the top frequency 3%. Across 120 crystals, r²SCAN's static permittivity was typically 4% off below 20, and 21% above. Our DFT code gives the electrons' response and force constants. A repeat uses VASP. Our own scripts take slopes where runs give only forces or Berry phases, impose symmetry and sum rules, find the modes, and apply Gonze and Lee's formulas.", "caveats": ["In our tests r²SCAN's ε∞ was 7% above measurement in GaAs, but 29% in Cu₂O, whose band edge has d states."]}, "notes": ["Our DFT code calculated the response to a field and the vibrations at Γ by perturbation theory in BLYP, for the relaxed crystal. The k-mesh may be coarse for the vibrations. It wasn't refined further, since a small error in their forces would change the static permittivity by under 4%."], "caution": "Some of these results are doubtful; see the notes after them.", "values": {"electronic_permittivity": 6.06, "static_permittivity": 42.3, "refractive_index": 2.463, "birefringence": 1.507, "lowest_optical_vibration_at_Γ_in_cm⁻¹": 77, "highest_vibration_at_Γ_without_the_longitudinal_shift_in_cm⁻¹": 232, "highest_vibration_at_Γ_with_the_longitudinal_shift_in_cm⁻¹": 235}, "structure": {"cell": {"a": 3.893, "c": 11.388}, "sites": [["Zr", "1a", 0, 0, 0], ["Se", "2d", "1/3", "2/3", 0.1377]], "relaxed_in": "BLYP", "starting_structure": "a calculated one from the Materials Project"}, "notes_on_the_results": {"notes": ["Electronic permittivity ε∞, with the ions held: 8.18 in the plane of a and b and 1.83 along c, with a mean of 6.06. Well below the gap and above the vibrations, the mean gives a refractive index of 2.463, and the birefringence is 1.507, with the lower index for a field along c. In BLYP, whose gaps are usually too narrow, the least direct gap is only 1.16 eV, so the index and the figures that follow from it may be too large. In our tests r²SCAN's ε∞ was 7% above measurement in GaAs, but 29% in Cu₂O, whose band edge has d states.", "Born charges in e, as means over directions: Zr +5.24 (principal values +0.64, +7.54 and +7.54), Se −2.62 (principal values −3.77, −3.77 and −0.32).", "Static permittivity, with the ions free and the cell held: 62.6 in the plane of a and b and 1.87 along c, with a mean of 42.3. Of the 36.3 that the ions add to the mean, 36.3 comes from the vibration at 77 cm⁻¹ (kinetic energy 63% Zr and 37% Se). The polar vibrations' mean frequency, weighted by what each adds and taken over inverse squares, is 77 cm⁻¹.", "Optical vibrations at Γ, without the longitudinal shift, in cm⁻¹: 77* (×2), 135 (×2), 177, 232*. Those marked * are infrared-active. The lowest one's kinetic energy is 63% Zr and 37% Se, and the highest one's 63% Zr and 37% Se. With the field that a long polar wave brings, the highest frequency in any direction is 235 cm⁻¹."], "on_the_method": {"caveats": ["In BLYP, whose gaps are usually too narrow, the least direct gap is only 1.16 eV, so the index and the figures that follow from it may be too large.", "Its layers, chains or molecules are all but unbound in this functional, so its volume probably depends on where the relaxation stopped."]}}, "run_times": {"this_calculation": ["Our DFT code, BLYP DFPT Γ-point phonons, permittivity and Born charges with their ground state (3 atoms, 192 k-points, 867-point k-mesh for the density and further k-points of its own for the field's response, cell with vacuum): 60 s on 4 vCPUs (Intel Xeon)."]}}